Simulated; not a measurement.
{"formula": "NaMnO4", "space_group": "P2_1/c", "property": "elastic stiffness", "method": {"name": "r²SCAN, from the stresses under strains of about 1% with the atoms relaxed, at 0 K", "program": "dft", "known_error": "In our tests of r²SCAN on semiconductors and insulators without moments, the bulk modulus was typically 6% from the measured one (167 crystals), and the shear modulus 4%, mostly too high (57)."}, "notes": ["The constants are the independent ones, in Voigt's notation, with x along a and y in the plane of a and b.", "The first three moduli are a polycrystal's, as Hill's means of Reuss's and Voigt's bounds, and they give the sound speeds and the Debye temperature. The hydrostatic bulk modulus is a single crystal's, in the limit of zero pressure. The minimum conductivity is Cahill's estimate of what vibrations alone would carry in the same solid fully disordered, at high temperature, and isn't the crystal's.", "An elastically stable crystal can still have unstable vibrations.", "The remaining notes are on the crystal's structure and ground state.", "The gap in r²SCAN is typically 20 to 30% too narrow, by our tests."], "structure": {"cell": {"a": 5.683, "b": 8.348, "c": 8.902, "beta": 127.5}, "sites": [["Na", "4e", 0.0961, 0.0357, 0.3437], ["Mn", "4e", 0.4035, 0.6874, 0.6588], ["O", "4e", 0.2107, 0.6517, 0.0914], ["O", "4e", 0.2411, 0.5613, 0.4909], ["O", "4e", 0.2764, 0.2246, 0.7843], ["O", "4e", 0.4373, 0.6159, 0.8379]], "relaxed_in": "r²SCAN", "starting_structure": "a calculated one from the Materials Cloud three-dimensional crystals database, as copied in the data set Massive Atomic Diversity"}, "values": {"bulk_modulus_GPa": 23.0, "shear_modulus_GPa": 11.4, "young_modulus_GPa": 29.3, "poisson_ratio": 0.29, "elastically_stable": true, "elastic_constants_GPa": {"C11": 30.7, "C12": 18.3, "C13": 15.7, "C22": 31.5, "C23": 14.8, "C33": 58.4, "C44": 12.4, "C55": 12.4, "C66": 15.7, "C15": -5.7, "C25": -4.4, "C35": 2.9, "C46": -6.7}, "density_g_per_cm3": 2.81, "hydrostatic_bulk_modulus_GPa": 21.8, "bulk_modulus_bounds_GPa": [21.8, 24.2], "shear_modulus_bounds_GPa": [9.9, 12.9], "universal_anisotropy_index": 1.6, "bulk_over_shear_modulus": 2.02, "young_moduli_along_x_y_z_GPa": [17.8, 19.8, 45.7], "linear_compressibilities_along_x_y_z_per_TPa": [21.1, 18.8, 5.94], "longitudinal_sound_speed_km_per_s": 3.68, "transverse_sound_speed_km_per_s": 2.01, "mean_sound_speed_km_per_s": 2.24, "debye_temperature_K": 277, "minimum_lattice_thermal_conductivity_W_per_m_K": 0.74}, "ground_state": {"method": "r²SCAN", "program": "dft", "energy_above_hull_meV_per_atom": 62, "magnetic_order": "none"}, "run_times": {"this_property": ["r²SCAN relaxation in a fixed cell for the elastic constants, 9 runs (24 atoms, 60 k-points): from 14 s to 44 s (both of those: 5 steps) on 16 vCPUs (Intel Xeon), summing to 4.9 min."]}}